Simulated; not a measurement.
{"formula": "Li2BaSrH6", "space_group": "Fm-3m", "property": "electric field gradients and quadrupole couplings", "method": {"name": "r²SCAN", "program": "dft", "known_error": "In our tests on 74 crystals, 83 quadrupole couplings of various elements lay typically 10% from the measured ones, and within 25% four times in five, though small ones can be far off."}, "notes": ["The gradients are for atoms at rest. Vzz is the tensor's principal value of largest size. A coupling is the size of eQVzz/h, for the isotope's tabulated quadrupole moment Q (Stone, IAEA, INDC(NDS)-0833, 2021).", "Our tests had no ²H.", "The remaining notes are on the crystal's structure and ground state.", "The gap in r²SCAN is typically 20 to 30% too narrow, by our tests."], "structure": {"cell": {"a": 7.808}, "sites": [["Li", "8c", 0.25, 0.25, 0.25], ["Ba", "4a", 0, 0, 0], ["Sr", "4b", 0.5, 0.5, 0.5], ["H", "24d", 0, 0.25, 0.25]], "relaxed_in": "r²SCAN", "starting_structure": "a calculated one, made by putting other elements into a structure from the Materials Project or the Crystallography Open Database and relaxing it with the learned potential PET-OMat"}, "values": {"sites": {"Li": {"Vzz_1e21_V_per_m2": 0.0}, "Ba": {"Vzz_1e21_V_per_m2": 0.0}, "Sr": {"Vzz_1e21_V_per_m2": 0.0}, "H": {"Vzz_1e21_V_per_m2": 0.137, "asymmetry": 0.43, "Vzz_axis": "along ⟨100⟩ (towards a neighbouring Li)", "isotope": "2H", "quadrupole_coupling_size_MHz": 0.0094, "highest_NQR_line_MHz": 0.0081}}}, "ground_state": {"method": "r²SCAN", "program": "dft", "energy_above_hull_meV_per_atom": 8, "magnetic_order": "none"}, "run_times": {"this_property": ["r²SCAN single point with electric field gradients (10 atoms, 7×7×7 k-mesh): 6 s on 4 vCPUs (Intel Xeon)."]}}